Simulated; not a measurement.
{"material": "amorphous Ge₁₇Sb₁₃As₉Se₆₁", "family": "selector and phase-change alloys", "design": {"base": "Se", "second": "Ge", "second_percent": 17, "third": "As", "third_percent": 9, "fourth": "Sb", "fourth_percent": 13}, "nominal_atomic_percent": {"As": 9.0, "Ge": 17.0, "Sb": 13.0, "Se": 61.0}, "method": "One cell of this glass, which learned potentials quenched from the melt and DFT then relaxed. One cell's values scatter about the glass's. The melts were cooled under a load, which was chosen to bring six trial glasses near their measured densities. So fast a quench leaves more disorder than a real glass has, and the composition may really crystallise or unmix. VASP then calculated the cells in r²SCAN+rVV10 at one k-point, without spin. A cell counts as relaxed if no force is over 0.15 eV/Å. A learned potential proposes how the ions follow a strain or a field, and directions in which it slides are pinned. That can leave one cell's modulus a fifth too high. The moduli are Voigt's averages, an upper bound. Neighbours are counted within 0.4 Å of the sum of their covalent radii but not across four-membered rings, and their means are over the atoms. The mean bond length averages each kind of bond's median. The formation energy is from the elements' crystals and molecules, whose runs had their own cutoff and k-meshes, with no correction. The electrons' responses are plain r²SCAN's. The spectrum is of independent electrons on a finer mesh, with the empty bands raised by HSE06's shift. Tauc's line is fitted where α is 100,000 to 400,000 per cm. The index is at 1550 nm, from that spectrum alone. The index leaves out the defects' absorption, below the Tauc gap or under 0.25 eV in r²SCAN. A nearly gapless cell's index can be a fifth from the others'.", "check_against_measurements": {"summary": "Against measurements on chalcogenide films and glasses, this method's mean error, and its root-mean-square error in a change, were: density 3% low and 4% (32 cases, and 1 with no value); Young's modulus 14% low and 20% (32 cases); index 7% high and 11% (18 cases); dielectric constant κ 4% high and 24% (8 cases, and 2 with no value); Tauc gap 22% low and 29% (27 cases). Over amorphous materials of all sorts, they were 1% high and 2% for 50 bond lengths, and 1% high and 13% for 53 coordination numbers. Between like materials the Tauc gap did no better than predicting no change. There were too few cases to judge dielectric constant κ. No formation energy or thermal conductivity was compared.", "properties": {"density": {"bar": "met", "least_change_taken_as_resolved": "10%"}, "Young's modulus": {"bar": "missed, with an error in a change of 20%, against a bar of 13% and 44% for predicting no change", "least_change_taken_as_resolved": "22%"}, "refractive index": {"bar": "missed, with an error in a change of 11%, against a bar of 3.5% and 22% for predicting no change", "least_change_taken_as_resolved": "13%"}, "mean bond length": {"bar": "missed, with an error in a change of 2.7% among films, against a bar of 2% and 22% for predicting no change", "least_change_taken_as_resolved": "4%"}, "mean coordination number": {"bar": "missed, with an error in a change of 13% (15% among films), against a bar of 10% and 69% for predicting no change", "least_change_taken_as_resolved": "17%"}}, "failed": {"Tauc gap, between like materials": "an error in a change of 29%, against a bar of 9% and 24% for predicting no change"}}, "atoms_in_the_cell": {"As": 9, "Ge": 17, "Sb": 13, "Se": 61}, "density_g_per_cm3": 4.595, "youngs_modulus_gpa": 16.023, "mean_coordination": 2.62, "mean_bond_length_angstrom": 2.471, "formation_energy_ev_per_atom": -0.17, "static_dielectric_constant": 12.031, "refractive_index": 2.8, "tauc_gap_ev": 1.524, "bulk_modulus_gpa": 13.32, "shear_modulus_gpa": 6.165, "electronic_dielectric_constant": 7.483, "hse06_gap_between_levels_at_gamma_ev": 1.539, "failures": [], "structure_from_the_learned_potential": {"cubic_cell_side_angstrom": 14.358, "positions_angstrom": {"As": [[8.651, 9.701, 10.135], [9.893, 10.835, 11.977], [6.012, 6.672, 2.923], [2.506, 2.386, 4.309], [2.752, 7.734, 1.531], [1.138, 8.201, 9.827], [10.491, 4.386, 10.191], [1.049, 4.842, 1.99], [13.194, 2.715, 8.395]], "Ge": [[14.138, 6.372, 12.8], [2.589, 1.566, 12.443], [3.681, 4.845, 13.113], [5.607, 7.307, 5.935], [0.232, 0.06, 10.342], [8.222, 3.482, 9.588], [8.442, 1.501, 1.904], [4.539, 14.147, 5.633], [2.382, 12.31, 4.475], [9.129, 8.778, 3.221], [4.332, 4.016, 10.833], [5.318, 10.556, 12.527], [10.083, 13.801, 5.037], [3.261, 12.573, 11.602], [11.861, 0.247, 1.765], [10.543, 12.387, 7.958], [10.305, 4.005, 6.576]], "Sb": [[11.795, 8.809, 5.248], [7.984, 11.442, 0.547], [6.535, 3.375, 13.916], [11.843, 8.962, 11.288], [11.06, 6.417, 14.067], [0.273, 10.582, 2.654], [13.647, 12.862, 13.893], [3.86, 4.399, 7.295], [9.59, 1.594, 12.67], [13.293, 10.406, 8.036], [6.552, 11.341, 7.055], [11.994, 5.454, 3.228], [4.765, 8.383, 9.205]], "Se": [[6.595, 5.435, 4.937], [2.24, 13.903, 6.209], [12.25, 14.103, 4.042], [5.637, 12.728, 11.615], [3.401, 6.934, 6.679], [13.002, 6.489, 5.343], [4.475, 1.658, 11.004], [11.436, 8.983, 2.655], [8.124, 3.232, 7.202], [3.172, 4.357, 3.062], [1.142, 13.048, 2.606], [4.843, 1.965, 4.765], [10.099, 7.047, 11.708], [6.929, 8.029, 7.786], [12.844, 13.227, 11.43], [8.102, 0.099, 3.778], [9.932, 11.526, 5.693], [0.517, 2.137, 11.453], [11.278, 2.132, 9.744], [13.801, 6.531, 10.464], [2.934, 2.938, 0.002], [10.635, 2.257, 1.457], [2.147, 6.735, 13.275], [2.232, 13.329, 9.631], [12.852, 4.526, 13.508], [5.555, 5.879, 14.059], [12.214, 2.645, 6.214], [8.157, 11.862, 9.153], [13.792, 0.893, 0.547], [9.892, 0.273, 7.213], [7.953, 1.334, 10.598], [7.706, 0.516, 14.194], [8.161, 7.114, 1.849], [2.55, 4.765, 9.501], [4.322, 10.765, 8.322], [13.131, 8.142, 14.034], [10.961, 5.617, 8.185], [9.848, 4.456, 4.292], [5.525, 8.762, 4.087], [2.314, 9.991, 1.132], [8.928, 4.098, 13.128], [3.01, 10.244, 12.002], [11.17, 12.733, 0.497], [6.961, 3.337, 2.112], [0.929, 7.199, 2.909], [0.15, 10.343, 10.386], [11.167, 9.06, 8.699], [8.158, 10.941, 3.054], [13.872, 3.577, 3.297], [6.536, 8.872, 11.331], [0.422, 8.27, 7.56], [9.217, 9.444, 13.825], [2.434, 13.775, 13.484], [6.114, 13.919, 7.346], [6.36, 5.007, 10.128], [5.605, 10.366, 0.48], [4.728, 12.335, 4.08], [9.309, 8.103, 5.495], [1.688, 3.418, 6.35], [13.745, 0.375, 8.162], [1.413, 10.216, 4.968]]}}, "structure_relaxed_by_dft": {"cubic_cell_side_angstrom": 14.427, "positions_angstrom": {"As": [[9.14, 9.812, 10.049], [10.32, 10.694, 12.083], [5.984, 6.843, 2.925], [2.514, 2.443, 4.451], [2.938, 7.742, 1.406], [1.01, 8.02, 10.344], [10.334, 4.493, 10.172], [1.12, 4.858, 1.963], [13.178, 2.809, 8.572]], "Ge": [[14.212, 5.425, 12.634], [2.585, 1.701, 12.446], [3.722, 5.13, 13.221], [5.605, 7.446, 6.004], [0.185, 0.109, 10.383], [8.104, 3.533, 9.52], [8.413, 1.338, 1.741], [4.577, 14.246, 5.715], [2.456, 12.3, 4.523], [9.222, 8.753, 3.208], [4.271, 4.26, 10.927], [5.437, 10.717, 12.532], [10.148, 13.934, 4.916], [3.276, 12.693, 11.649], [11.962, 0.255, 1.674], [10.709, 12.661, 7.878], [10.251, 4.119, 6.583]], "Sb": [[11.984, 8.908, 5.165], [8.217, 11.517, 0.562], [6.351, 3.181, 13.987], [11.91, 8.413, 11.541], [10.869, 5.861, 13.995], [0.382, 10.249, 2.926], [13.888, 12.919, 13.945], [3.816, 4.557, 7.392], [9.428, 1.427, 12.554], [13.611, 10.908, 9.126], [6.71, 11.43, 7.132], [12.117, 5.533, 3.236], [4.906, 8.598, 9.383]], "Se": [[6.569, 5.577, 4.953], [2.264, 13.93, 6.227], [12.215, 0.282, 4.017], [5.633, 12.893, 11.525], [3.399, 7.076, 6.768], [13.196, 6.587, 5.316], [4.437, 1.869, 10.983], [11.51, 8.886, 2.568], [8.046, 3.309, 7.126], [3.232, 4.273, 3.035], [0.938, 12.816, 2.785], [4.84, 2.073, 5.024], [9.71, 6.923, 11.861], [6.974, 8.165, 7.832], [12.891, 13.339, 11.516], [8.132, 14.383, 3.632], [10.259, 11.672, 5.621], [0.478, 2.193, 11.486], [11.105, 2.199, 9.633], [13.69, 6.391, 10.257], [2.9, 3.109, 14.324], [10.567, 2.112, 1.114], [2.299, 7.024, 13.516], [2.128, 13.327, 9.69], [12.199, 3.937, 12.965], [5.775, 5.775, 14.145], [12.32, 2.958, 6.335], [8.407, 11.981, 9.171], [13.947, 0.881, 0.546], [9.918, 0.394, 7.054], [7.823, 1.329, 10.396], [7.533, 0.371, 14.139], [8.134, 7.177, 1.828], [2.457, 4.943, 9.581], [4.47, 10.935, 8.36], [13.105, 7.352, 13.943], [10.673, 5.829, 8.171], [9.971, 4.429, 4.242], [5.572, 8.91, 4.151], [2.32, 10.031, 1.215], [8.676, 3.878, 12.999], [3.108, 10.372, 12.098], [11.494, 12.595, 0.679], [7.005, 3.202, 2.066], [1.075, 7.154, 2.868], [14.363, 10.053, 11.469], [11.398, 9.394, 8.872], [8.312, 10.93, 3.075], [13.965, 3.593, 3.233], [6.672, 9.054, 11.391], [0.707, 8.99, 8.154], [9.225, 9.434, 13.831], [2.5, 13.977, 13.519], [6.202, 14.015, 7.378], [6.286, 5.138, 10.014], [5.718, 10.681, 0.428], [4.776, 12.563, 4.025], [9.491, 8.137, 5.484], [1.641, 3.592, 6.392], [13.764, 0.482, 8.211], [1.761, 10.127, 5.141]]}}, "run_times": ["melt and quench on a learned NEP in LAMMPS, and an anneal on PET-MAD-S 1.6, 6 runs (100 atoms): 761 to 852 s each on 4 vCPUs (Intel Xeon).", "r²SCAN+rVV10 relaxation in VASP, 6 runs (100 atoms): 706 to 2,463 s each on 16 vCPUs (AMD EPYC, Intel Xeon).", "r²SCAN response to a field in VASP, 4 runs (100 atoms): 1,384 to 2,588 s each on 16 vCPUs (AMD EPYC, Intel Xeon).", "r²SCAN+rVV10 force constants in VASP, 4 runs (100 atoms): 590 to 664 s each on 16 vCPUs (AMD EPYC, Intel Xeon).", "r²SCAN+rVV10 elastic constants in VASP, 6 runs (100 atoms): 673 to 2,272 s each on 16 vCPUs (AMD EPYC, Intel Xeon).", "HSE06 levels in VASP, 4 runs (100 atoms): 214 to 247 s each on 16 vCPUs (AMD EPYC, Intel Xeon).", "r²SCAN optical spectrum in VASP, 4 runs (100 atoms): 505 to 663 s each on 16 vCPUs (AMD EPYC, Intel Xeon)."]}